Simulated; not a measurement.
{"stack_from_the_bottom_up": "WSi2(110) | 7 atomic planes of N-terminated TiN(111) | WSi2(110)", "subject": "The electrical resistance and the adhesion of a thin crystalline layer between two conductors, as at the floor of a via in a chip's wiring.", "series": ["Conductors on both sides of 7 atomic planes of N-terminated TiN(111) (what changes is the conductor, and with it the match of the lattices)", "Liners between two crystals of WSi2(110) (what changes is the liner, which is one sheet, a film of about 1 nm, or a few such films)"], "method": {"structure": "Plane-wave PAW r²SCAN in our DFT code, at 0 K, with a smooth cutoff centred on 510 eV and no spin–orbit coupling. The slab has 139 atoms and 54 Å², with vacuum beyond it and a dipole correction. Its crystals share one plane lattice, at which each bulk was relaxed along the normal. Each lead's outer planes keep that bulk's spacing, and the upper ones move as one block. The rest was relaxed with 16 k-points in the plane and 0.2 eV of Gaussian smearing, without spin.", "search": "The learned potentials PET-MAD-XS and PET-MAD proposed forms, in 360 relaxations and short anneals. Those varied each crystal's translation and twin, and the number of each lead's atoms at its face (by whole formula units), which come from or go to its bulk. 2 of 2 independent searches ended within 0.01 J/m² of PET-MAD's lowest. r²SCAN relaxed 2 forms, and the lowest that kept both leads' crystals whole is given. The faces, their terminations and orientation, and the repeat were chosen, and not searched. The interfaces were kept sharp, so mixing and reaction weren't tried.", "resistance": "Landauer transmission at zero bias between two semi-infinite perfect crystals, from plane-wave PAW DFT in our DFT code, in r²SCAN, PBEsol, LAK (the meta-GGA of Lebeda, Aschebrock and Kümmel) and PBEsol+SOC (with spin–orbit coupling), all on one structure. The junction's potential comes from a slab of 229 atoms, with about 15 Å or more of each crystal, k-points that span 38 Å or more, a Gaussian smearing of 0.1 eV and no search for lower electronic states. Each crystal's potential comes from a bulk run of its own. The plane waves fade out smoothly around 510 eV in r²SCAN, 480 eV in PBEsol, 570 eV in LAK and 480 eV in PBEsol+SOC. The conductance per area, G, is averaged over the electrons' energies at 300 K, with the atoms at rest, and is summed over 1,370 inequivalent k-points in r²SCAN, which the program refined. With G₁ and G₂ the perfect crystals' ballistic conductances, the specific resistance is 1/G − (1/G₁ + 1/G₂)/2, a formula that takes the arriving electrons' directions to be randomised. 1 fΩ m² is 10⁻¹⁵ Ω m².", "adhesion": "The work of adhesion parts two materials. A bare lead is left with a perfect, pure face, for which any atoms come from or go to its bulk, and a film stays on its other side. The stack has the same layers from both ends, so only its upper side was parted. Each half keeps the stack's plane lattice, and was shaken and relaxed by r²SCAN, with no search for reconstructions. The energies are single points with 36 k-points and 0.15 eV of smearing, extrapolated to none, each with a search for lower electronic states, which tries other magnetic orders in r²SCAN only. PBEsol and RPBE use r²SCAN's structures, scaled evenly to their own mean volume of the two leads."}, "checks_and_errors": {"resistance": "This method missed its lab check. On sharp joins of 27 pairs of elemental metals, the main method differed from the resistances measured in cold, mostly sputtered multilayers by a factor of 1.8 on average, with 16 too high, and several off by over threefold. A magnet counted by a quarter of the sum of its two spins' resistances. Without the 4 pairs that mix most in those samples the mean factor was 1.6. Where two pairs' measurements differ by over 75%, it ordered them rightly 83% of the time. Through a layer of h-BN it was many orders of magnitude under the one measurement, whose transferred sheet may not have been in clean contact. We found no usable measurement for a conducting liner, a residue or a compound's join. As a second code, SIESTA with TBtrans repeated 88 of our smaller junctions in PBEsol, on the same structures and by the same formula. Of those, 53 had a liner or residue, and 81 were drawn at random. It gave no result on 2 more. It hadn't finished 2 more. Our DFT code's whole resistance differed from SIESTA's by a median 1.9%, and by at most 17%.", "adhesion": "Works of adhesion missed our lab check, on 12 similar pairs, nearly all with Cu. Clean cells at 0 K differed from the measurements, most of which were made hot, by 99% of their size on average (10 too high).", "our_tests_of_these_stacks": "In 12 stacks, longer leads with refined k-points moved the resistance by under 4%, but by 9% through graphene. In eight, denser k-points moved the work by under 1%. Relaxing 4 Å more of each lead moved the work by up to 3%, and the resistance by up to 4% in six joins and by 5, 9 and 21% through three crystalline films. In 11 such stacks drawn at random, a search of twice the effort from another seed found a form over 0.01 J/m² lower once, by 0.08 J/m². The match matters more: Mo(001) | TiN(001) | Mo(001) had about three times the resistance and twice the adhesion with Mo[100] along TiN[110], atom for atom, as with their cube axes aligned, at 8:9 cells. ", "limits": "The film has no vacancies or grain boundaries, and its atoms are at rest, so it lacks a real film's own resistivity, and its resistance needn't rise with its thickness. A real liner is often amorphous, off its formula or oxidised. A small repeat has no widely spaced misfit dislocations, and fixes the crystals' orientation and strain."}, "layers_in_r²SCAN": {"lower WSi2": {"crystal": "C11b", "surface_cells": 3, "principal_strains_in_the_plane_percent": [0.5, 0.2], "strain_along_the_normal_percent": -0.1}, "TiN": {"crystal": "rock salt", "surface_cells": 7, "principal_strains_in_the_plane_percent": [-0.4, -1.0], "height_from_its_lowest_atom_to_its_highest_A": 7.42, "mean_and_largest_distance_of_an_atom_from_its_crystal's_site_A": [0.05, 0.25], "least_angle_between_its_closest_rows_of_metal_or_Si_atoms_and_those_of_the_crystal_below_deg": 19}, "upper WSi2": {"crystal": "C11b", "surface_cells": 3, "principal_strains_in_the_plane_percent": [0.5, 0.2], "strain_along_the_normal_percent": -0.1, "least_angle_between_its_closest_rows_of_metal_or_Si_atoms_and_those_of_the_crystal_below_deg": 19}, "atoms_added_to_the_lower_and_the_upper_lead's_perfect_face": [0, 0]}, "resistance": {"by_method": {"r²SCAN": {"specific_resistance_fOhm_m2": 11.3, "conductance_per_fOhm_m2": 0.05312, "perfect_crystal's_ballistic_conductance_per_fOhm_m2": 0.133, "percent_of_channels_reflected": 59.9, "program's_estimate_of_the_k_sum's_error_in_the_conductance_percent": 1.0}, "PBEsol": {"specific_resistance_fOhm_m2": 10.4, "conductance_per_fOhm_m2": 0.05677, "perfect_crystal's_ballistic_conductance_per_fOhm_m2": 0.139, "percent_of_channels_reflected": 59.1, "program's_estimate_of_the_k_sum's_error_in_the_conductance_percent": 1.0}, "LAK": {"specific_resistance_fOhm_m2": 12.1, "conductance_per_fOhm_m2": 0.05054, "perfect_crystal's_ballistic_conductance_per_fOhm_m2": 0.13, "percent_of_channels_reflected": 61.0, "program's_estimate_of_the_k_sum's_error_in_the_conductance_percent": 1.0}, "PBEsol+SOC": {"specific_resistance_fOhm_m2": 11.8, "conductance_per_fOhm_m2": 0.05171, "perfect_crystal's_ballistic_conductance_per_fOhm_m2": 0.133, "percent_of_channels_reflected": 61.2, "program's_estimate_of_the_k_sum's_error_in_the_conductance_percent": 1.0}}, "range_across_methods_as_percent_of_their_mean": 14.6, "what_it_adds_to_a_via_of_10_by_10_nm_in_r²SCAN_ohm": 113}, "adhesion": {"TiN | upper WSi2": {"work_of_adhesion_J_m2": {"r²SCAN": 2.51, "PBEsol": 3.24, "RPBE": 1.91}, "work_functions_of_the_parted_faces_in_r²SCAN_eV": {"lower half": 6.99, "upper half": 4.24}}}, "with_copper_for_comparison": {"Cu(111) | 7 atomic planes of N-terminated TiN(111) | Cu(111)": {"specific_resistance_fOhm_m2": {"r²SCAN": 2.62, "PBEsol": 2.2, "LAK": 2.89}, "work_of_adhesion_J_m2": {"r²SCAN": 1.85, "PBEsol": 2.19, "RPBE": 0.94}}}, "bonds_and_charges_in_r²SCAN": {"lower WSi2 | TiN": {"spacing_of_the_two_first_layers_A": 1.65, "their_ranges_of_heights_A": [0.38, 0.28], "pairs_of_the_two_materials": {"Si-N": {"shortest_A": 1.82, "within_2.18_A": {"per_nm2": 11.2, "mean_A": 1.84}}, "Si-Ti": {"shortest_A": 2.96, "within_3.07_A": {"per_nm2": 11.2, "mean_A": 3.01}}, "W-N": {"shortest_A": 2.09, "within_2.59_A": {"per_nm2": 13.1, "mean_A": 2.25}}, "W-Ti": {"shortest_A": 2.82, "within_3.48_A": {"per_nm2": 7.5, "mean_A": 3.1}}}, "atoms_at_the_interface": {"lower WSi2": {"Si": {"atoms": 6, "mean_bader_charge_e": 0.68}, "W": {"atoms": 3, "mean_bader_charge_e": 0.59}}, "TiN": {"N": {"atoms": 7, "mean_bader_charge_e": -1.82}}}}, "TiN | upper WSi2": {"spacing_of_the_two_first_layers_A": 1.65, "their_ranges_of_heights_A": [0.28, 0.38], "pairs_of_the_two_materials": {"N-Si": {"shortest_A": 1.82, "within_2.18_A": {"per_nm2": 11.2, "mean_A": 1.84}}, "N-W": {"shortest_A": 2.09, "within_2.59_A": {"per_nm2": 13.1, "mean_A": 2.25}}, "Ti-Si": {"shortest_A": 2.96, "within_3.07_A": {"per_nm2": 11.2, "mean_A": 3.01}}, "Ti-W": {"shortest_A": 2.82, "within_3.48_A": {"per_nm2": 7.5, "mean_A": 3.1}}}, "atoms_at_the_interface": {"TiN": {"N": {"atoms": 7, "mean_bader_charge_e": -1.82}}, "upper WSi2": {"W": {"atoms": 3, "mean_bader_charge_e": 0.59}, "Si": {"atoms": 6, "mean_bader_charge_e": 0.68}}}}, "the leads' deeper relaxed planes": {"lower WSi2": {"Si": {"atoms": 12, "mean_bader_charge_e": -0.06}, "W": {"atoms": 6, "mean_bader_charge_e": 0.13}}, "upper WSi2": {"W": {"atoms": 6, "mean_bader_charge_e": 0.13}, "Si": {"atoms": 12, "mean_bader_charge_e": -0.06}}}, "net_bader_charge_e_per_nm2": {"lower WSi2": 11.0, "TiN": -22.0, "upper WSi2": 11.0}}, "notes": ["In r²SCAN, PBEsol, LAK and PBEsol+SOC: a crystal has few channels. "], "structure": {"about": "The relaxed slab. Its first 18 atoms and its next 18 are perfect crystal, which the lower and the upper lead continue.", "cell_A": [[7.8417, 0.0, 0.0], [-3.9209, 6.8275, 0.0], [0.0, 0.0, 42.0]], "atoms_A": [["Si", 2.627, 4.552, 8.768], ["Si", -1.294, 2.276, 8.768], ["Si", 2.627, 0.0, 8.768], ["Si", 5.215, 0.0, 8.768], ["Si", 5.215, 4.552, 8.768], ["Si", 1.294, 2.276, 8.768], ["W", 0.0, 4.552, 8.768], ["W", 3.921, 2.276, 8.768], ["W", 0.0, 0.0, 8.768], ["Si", 2.627, 2.276, 6.5], ["Si", 6.548, 0.0, 6.5], ["Si", -1.294, 4.552, 6.5], ["Si", 1.294, 4.552, 6.5], ["Si", 5.215, 2.276, 6.5], ["Si", 1.294, 0.0, 6.5], ["W", 0.0, 2.276, 6.5], ["W", 3.921, 0.0, 6.5], ["W", 3.921, 4.552, 6.5], ["W", 2.229, 1.939, 32.955], ["W", 2.229, 6.491, 32.955], ["W", -1.691, 4.215, 32.955], ["Si", 3.524, 4.215, 32.955], ["Si", -0.397, 1.939, 32.955], ["Si", -0.397, 6.491, 32.955], ["Si", 4.856, 1.939, 32.955], ["Si", -2.986, 6.491, 32.955], ["Si", 0.935, 4.215, 32.955], ["W", 2.229, 4.215, 35.223], ["W", 6.15, 1.939, 35.223], ["W", -1.691, 6.491, 35.223], ["Si", 3.524, 6.491, 35.223], ["Si", -0.397, 4.215, 35.223], ["Si", 3.524, 1.939, 35.223], ["Si", 4.856, 4.215, 35.223], ["Si", 0.935, 1.939, 35.223], ["Si", 0.935, 6.491, 35.223], ["Si", -1.383, 4.65, 15.609], ["Si", 2.69, 2.274, 15.562], ["Si", 2.521, 6.734, 15.569], ["Si", 1.379, 0.09, 15.58], ["Si", 1.219, 4.563, 15.57], ["Si", 5.288, 2.209, 15.613], ["W", 3.938, 4.529, 15.656], ["W", -0.038, 2.32, 15.717], ["W", 3.918, 0.001, 15.339], ["Si", -1.288, 2.286, 13.356], ["Si", 2.601, 0.009, 13.24], ["Si", 2.62, 4.553, 13.296], ["Si", 5.211, 4.558, 13.341], ["Si", 1.289, 2.289, 13.308], ["Si", 5.235, 0.001, 13.236], ["W", 3.915, 2.311, 13.284], ["W", -0.004, 0.008, 13.34], ["W", 0.0, 4.531, 13.274], ["Si", 6.553, 0.005, 11.024], ["Si", -1.3, 4.55, 11.033], ["Si", 2.627, 2.281, 11.037], ["Si", 5.218, 2.282, 11.037], ["Si", 1.286, 0.001, 11.025], ["Si", 1.29, 4.551, 11.033], ["W", 3.919, 0.003, 11.025], ["W", 3.921, 4.566, 11.035], ["W", -0.003, 2.266, 11.036], ["N", 2.89, 5.89, 17.153], ["N", 3.901, -0.003, 17.433], ["N", 1.034, 0.913, 17.171], ["N", 6.149, 2.042, 17.249], ["N", 3.311, 2.956, 17.16], ["N", 0.639, 3.889, 17.194], ["N", -2.252, 4.81, 17.231], ["Ti", 3.912, 4.559, 18.475], ["Ti", 1.121, 5.547, 18.409], ["Ti", -1.665, 6.48, 18.426], ["Ti", 7.254, 0.662, 18.405], ["Ti", 4.447, 1.607, 18.387], ["Ti", 1.711, 2.584, 18.41], ["Ti", -1.09, 3.601, 18.397], ["N", -3.364, 6.19, 19.635], ["N", 5.599, 0.328, 19.626], ["N", 2.807, 1.308, 19.64], ["N", -0.003, 2.273, 19.601], ["N", 5.051, 3.254, 19.628], ["N", 2.232, 4.223, 19.616], ["N", -0.57, 5.202, 19.646], ["Ti", -2.267, 4.88, 20.903], ["Ti", 2.801, 5.834, 20.855], ["Ti", 3.919, 0.007, 20.844], ["Ti", 1.116, 0.978, 20.861], ["Ti", 6.154, 1.949, 20.879], ["Ti", 3.352, 2.949, 20.867], ["Ti", 0.578, 3.904, 20.82], ["N", -1.686, 6.51, 22.122], ["N", 7.267, 0.647, 22.083], ["N", 4.474, 1.628, 22.096], ["N", 1.675, 2.593, 22.088], ["N", -1.119, 3.582, 22.077], ["N", 3.92, 4.561, 22.107], ["N", 1.101, 5.53, 22.095], ["Ti", -0.599, 5.182, 23.325], ["Ti", -3.4, 6.199, 23.313], ["Ti", 5.626, 0.349, 23.336], ["Ti", 2.819, 1.294, 23.318], ["Ti", -0.024, 2.303, 23.297], ["Ti", 5.031, 3.236, 23.313], ["Ti", 2.24, 4.224, 23.248], ["N", 0.003, 6.74, 24.473], ["N", 1.197, 1.042, 24.551], ["N", 6.172, 1.959, 24.289], ["N", 3.262, 2.893, 24.57], ["N", 0.562, 3.973, 24.491], ["N", -2.328, 4.893, 24.529], ["N", 2.841, 5.827, 24.562], ["W", 6.155, 1.952, 26.383], ["W", -1.652, 6.461, 26.006], ["W", 2.214, 4.253, 26.067], ["Si", -0.307, 4.131, 26.113], ["Si", 3.631, 2.048, 26.153], ["Si", 3.462, 6.507, 26.161], ["Si", 0.852, 1.864, 26.143], ["Si", 0.864, 6.572, 26.11], ["Si", 4.933, 4.219, 26.153], ["W", -1.69, 4.246, 28.449], ["W", 2.235, 1.941, 28.383], ["W", 2.237, 6.466, 28.438], ["Si", -0.402, 6.492, 28.366], ["Si", 3.531, 4.224, 28.426], ["Si", -0.37, 1.941, 28.483], ["Si", 0.941, 4.219, 28.382], ["Si", 4.837, 1.948, 28.486], ["Si", -2.979, 6.489, 28.415], ["W", -1.688, 6.506, 30.686], ["W", 2.23, 4.206, 30.688], ["W", 6.153, 1.941, 30.698], ["Si", 3.519, 1.939, 30.699], ["Si", 3.524, 6.49, 30.686], ["Si", -0.391, 4.221, 30.689], ["Si", 0.933, 6.489, 30.686], ["Si", 4.861, 4.221, 30.689], ["Si", 0.944, 1.943, 30.698]]}, "run_times": ["r²SCAN relaxation of a bulk crystal, in our DFT code (3 atoms): 10 s on 16 vCPUs (AMD EPYC).", "r²SCAN relaxation of a bulk crystal, in our DFT code (2 atoms): 5 s on 8 vCPUs (AMD EPYC).", "r²SCAN relaxation of the bulk crystals on their common plane lattice, in our DFT code (2 atoms): 150 s on 16 vCPUs (Intel Xeon Platinum 8375C).", "search for the stack's forms with the learned potentials PET-MAD-XS and PET-MAD, 2 runs (139 atoms): 1,020 to 1,026 s each on 16 vCPUs (AMD EPYC).", "r²SCAN relaxation of the stack, in our DFT code, 2 runs (139 atoms): 553 to 1,222 s each on 16 vCPUs (AMD EPYC 9755, Intel Xeon).", "r²SCAN single point, in our DFT code (139 atoms): 75 s on one H100.", "r²SCAN relaxation of one of the parted halves, in our DFT code, 2 runs (45 to 94 atoms): 86 to 229 s each on 16 vCPUs (AMD EPYC, Intel Xeon Platinum 8488C).", "r²SCAN single point, in our DFT code, 2 runs (45 to 94 atoms): 892 to 1,352 s each on 16 vCPUs (AMD EPYC, Intel Xeon).", "PBEsol relaxation of a bulk crystal, in our DFT code (3 atoms): 25 s on 16 vCPUs (AMD EPYC).", "PBEsol single point, in our DFT code, 2 runs (45 to 94 atoms): 338 to 588 s each on 16 vCPUs (Intel Xeon, Intel Xeon Platinum 8488C).", "RPBE relaxation of a bulk crystal, in our DFT code (3 atoms): 16 s on 16 vCPUs (AMD EPYC).", "RPBE single point, in our DFT code, 2 runs (45 to 94 atoms): 388 to 669 s each on 16 vCPUs (Intel Xeon, Intel Xeon 6975P-C).", "PBEsol single point, in our DFT code (139 atoms): 1,003 s on 32 vCPUs (Intel Xeon).", "RPBE single point, in our DFT code (139 atoms): 432 s on 32 vCPUs (AMD EPYC).", "r²SCAN transmission in our DFT code, 2 runs (229 atoms): 85 to 517 s each on one H100.", "PBEsol transmission in our DFT code, 2 runs (229 atoms): 92 to 397 s each on one H100.", "LAK transmission in our DFT code, 2 runs (229 atoms): 98 to 578 s each on one H100.", "PBEsol+SOC transmission in our DFT code, 2 runs (229 atoms): 357 to 2,695 s each on one H100."]}